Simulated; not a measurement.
{"series": "A molecule breaks one of a surface atom's bonds (the etchant: F₂; the proton's relay: none; the atom's end groups: F₃; the atom's bonds to the solid: 1; the earlier steps: 2 × HF; the kind of bond: one to the solid)", "what_changes": "the surface and its site", "about": "These values are gathered from the members' own records, and the series may have further members that aren't given here. A pair of members is compared in the methods that have both. The methods disagree on it if two put it in opposite orders, each by more than any stated margin, and it's otherwise too close to tell if one is within that margin. Signs are counted likewise. A percentage is null where the mean size is within the margin. Agreement between methods doesn't show that they're right.", "quantities": [{"quantity": "the reaction energy, in eV", "methods_and_checks": ["Plane-wave PAW DFT on slabs in VASP 6.6.1, with no zero-point terms. A learned potential proposed the structures, r²SCAN+rVV10 converged them, and any other method is a single point on those. Where 17 saddles from the same search were set against experiments, mostly for small molecules on silicon and metals, r²SCAN+rVV10's energy from the gas was off by 0.38 eV on average (70% of their mean size), and too low in 16. Against seven measured activation energies of eliminations from silanes, halodisilanes and germanes in the gas, r²SCAN+rVV10 with zero-point terms was off by 0.18 eV on average (8%), and missed our mark on the changes between like reactions (0.28 eV off, or about 100% of their mean size). On those molecules ωB97M-V (7%) and CCSD(T) (5%) met our marks. The highest step of one atom's removal didn't predict the measured activation energies of eight whole etches of Si and SiO₂, and missed our mark. Three of those, all by halogens or their atoms, had a stage for which no path to a stable product was found, and the other five were off by 0.8 eV on average (about 80%). These checks, and any counts of repeated searches, are from calculations in our DFT code, another code. The quickest 26 of 28 steps that were searched afresh in both codes had the same sort of outcome, though in one a search found only a part of the path. Their r²SCAN+rVV10 barriers and other energies differed by a mean 0.018 eV (under 2%), and by at most 0.05 eV but for two reaction energies (0.13 and 0.28 eV), whose searches probably found different products. The other 2 weren't compared. RPBE has no dispersion term, so can put a state that dispersion binds, as it does a large adsorbed molecule, far too high. The methods' agreement is therefore also counted without it."], "members": [{"member": "Ge(100)-(2×1), with one H on each dimer atom; site 1; (*Ge)GeF₃; bond to *Ge (a back bond)", "note": "Its own record lists a doubt. Earlier steps left its group in a pit, and the value includes the relief of any strain there.", "r²SCAN+rVV10": -5.51, "HSE06-D3(BJ)": -5.42, "rev-vdW-DF2": -5.19, "RPBE": -5.67}, {"member": "Ge(110), with one H on each top Ge atom; site 1; (*Ge)GeF₃; bond to *Ge (a back bond)", "note": "Its own record lists a doubt. Earlier steps left its group in a pit, and the value includes the relief of any strain there.", "r²SCAN+rVV10": -6.35, "HSE06-D3(BJ)": -6.29, "rev-vdW-DF2": -6.09, "RPBE": -6.86}, {"member": "Ge(111), with one H on each top Ge atom; site 1; (*Ge)GeF₃; bond to *Ge (a back bond)", "note": "Its own record lists a doubt. A search for the etchant's first reaction there has a record of its own. Earlier steps left its group in a pit, and the value includes the relief of any strain there.", "r²SCAN+rVV10": -5.67, "HSE06-D3(BJ)": -5.57, "rev-vdW-DF2": -5.33, "RPBE": -5.72}, {"member": "Si(110), with one H on each top Si atom; site 1; (*Si)SiF₃; bond to *Si (a back bond)", "note": "Its own record lists a doubt. Earlier steps left its group in a pit, and the value includes the relief of any strain there.", "r²SCAN+rVV10": -9.19, "HSE06-D3(BJ)": -8.93, "rev-vdW-DF2": -8.77, "RPBE": -9.43}, {"member": "amorphous SiO₂ with 4.1 F per nm²; site 1; (*O)SiF₃; bond to *O (a back bond)", "note": "Its own record lists a doubt. A search for the etchant's first reaction there has a record of its own.", "r²SCAN+rVV10": -0.95, "HSE06-D3(BJ)": -0.81, "rev-vdW-DF2": -0.99, "RPBE": -1.41}, {"member": "amorphous Si₃N₄ with 4.3 F and 4.3 NH per nm²; site 1; (*N)SiF₃; bond to *N (a back bond)", "note": "Its own record lists a doubt. A search for the etchant's first reaction there has a record of its own.", "r²SCAN+rVV10": -2.9, "HSE06-D3(BJ)": -2.73, "rev-vdW-DF2": -2.85, "RPBE": -3.06}, {"member": "β-Si₃N₄(0001) with 6.0 NH₂ and 6.0 NH per nm²; site 1; (*N)SiF₃; bond to *N (a back bond)", "note": "Its own record lists a doubt. A search for the etchant's first reaction there has a record of its own.", "r²SCAN+rVV10": -3.28, "HSE06-D3(BJ)": -3.12, "rev-vdW-DF2": -3.23, "RPBE": -3.55}], "agreement": {"margin": 0.03, "all methods but RPBE": {"on_each_member's_sign": {"agree": 7, "disagree": 0}, "on_each_pair's_order": {"agree": 21, "disagree": 0}}, "all methods": {"on_each_member's_sign": {"agree": 7, "disagree": 0}, "on_each_pair's_order": {"agree": 21, "disagree": 0}}, "HSE06-D3(BJ) against r²SCAN+rVV10": {"on_each_member's_sign": {"agree": 7, "disagree": 0}, "on_each_pair's_order": {"agree": 21, "disagree": 0}, "mean_difference": 0.14, "mean_absolute_difference_as_percent_of_the_mean_size": 2.9, "mean_absolute_difference_in_changes_between_members_as_percent_of_their_mean_size": 2.4}, "rev-vdW-DF2 against r²SCAN+rVV10": {"on_each_member's_sign": {"agree": 7, "disagree": 0}, "on_each_pair's_order": {"agree": 21, "disagree": 0}, "mean_difference": 0.2, "mean_absolute_difference_as_percent_of_the_mean_size": 4.4, "mean_absolute_difference_in_changes_between_members_as_percent_of_their_mean_size": 6.6}, "RPBE against r²SCAN+rVV10": {"on_each_member's_sign": {"agree": 7, "disagree": 0}, "on_each_pair's_order": {"agree": 21, "disagree": 0}, "mean_difference": -0.264, "mean_absolute_difference_as_percent_of_the_mean_size": 5.5, "mean_absolute_difference_in_changes_between_members_as_percent_of_their_mean_size": 6.1}}}]}